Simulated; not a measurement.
{"formula": "TaCo2B", "space_group": "P2_1/c", "property": "Bader charges", "method": {"name": "r²SCAN, with Bader's analysis of the density", "program": "our DFT code", "known_error": "In our tests on over 100 crystals, our DFT code's and VASP's mean charges of an element differed by 0.01 e in the median, and by about 0.3 e at most, in perchlorates, where our DFT code's match a calculation with all the electrons."}, "notes": ["A Bader charge is not an oxidation state: in a salt it's usually smaller, and in an alloy it also counts how the atoms share the space.", "Our own script averages the atoms' charges, and gives any maximum of the density on a bond between two like atoms of a non-metal or metalloid to those atoms.", "Electrons between the atoms, as in an electride, count as an atom's unless the density has a maximum there.", "The values leave out spin–orbit coupling.", "The remaining notes are on the crystal's structure and ground state.", "r²SCAN puts the magnetic metals Cr, Fe and Co too low in energy beside many of their compounds, so one that has been made can seem unstable, most of all where that element is among its competing phases.", "r²SCAN can give a metal moments that are too large, or that the real one lacks, and can choose the wrong order."], "structure": {"cell": {"a": 4.576, "b": 6.387, "c": 6.232, "beta": 110.31}, "sites": [["Ta", "4e", 0.1165, 0.2328, 0.0286], ["Co", "4e", 0.2843, 0.556, 0.8464], ["Co", "4e", 0.3038, 0.5555, 0.3009], ["B", "4e", 0.4505, 0.7247, 0.6145]], "relaxed_in": "r²SCAN", "starting_structure": "a calculated one from the Materials Cloud three-dimensional crystals database, as copied in the data set Massive Atomic Diversity"}, "values": {"mean_charges_e": {"Ta": 1.45, "Co": -0.33, "B": -0.78}, "mean_basin_volumes_Å3": {"Ta": 12.2, "Co": 11.0, "B": 8.5}}, "ground_state": {"method": "r²SCAN", "program": "our DFT code", "energy_above_hull_meV_per_atom": 27, "magnetic_order": "antiferromagnetic"}, "run_times": {"this_property": ["Our DFT code, r²SCAN single point with Bader charges (32 atoms, 288 k-points, spin-polarised): 3.9 min on 16 vCPUs (AMD EPYC)."]}}